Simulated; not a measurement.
{"formula": "Tl2CuHgCl6", "space_group": "C2/m", "property": "band gap", "method": {"name": "HSE06, without phonons or spin–orbit coupling, but for the values that name the coupling", "program": "dft", "known_error": "In our tests on 44 magnetic insulators of 3d metals, HSE06 missed the measured gap, mostly an edge of absorption, by 0.7 eV on average, and was usually too wide."}, "notes": ["Whether the gap is direct is judged in the zone of the magnetic cell, which is twice as large as the crystal's primitive cell and folds its bands.", "That is with the moments along c, and is only an estimate, since a magnet's band edges may be other states in the two methods.", "The remaining notes are on the crystal's structure and ground state.", "r²SCAN binds monovalent Cu in halides too weakly against divalent Cu and the metal, by 0.3 to 0.5 eV for each Cu atom in our tests against measurement. So it makes the real CuCl, CuBr and CuI unstable, and halides with less Cu too stable.", "r²SCAN+rVV10 can choose the wrong magnetic order, or give one to a crystal that really has none."], "values": {"band_gap_eV": 2.42, "gap_type": "indirect, but nearly direct", "least_direct_gap_eV": 2.44, "band_gap_with_spin_orbit_eV": 2.42, "sizes_of_the_largest_moments_within_atomic_spheres_μB": {"Cu": 0.64}}, "structure": {"cell": {"a": 11.743, "b": 6.907, "c": 7.618, "beta": 121.73}, "sites": [["Tl", "4i", 0.2713, 0, 0.7849], ["Cu", "2a", 0, 0, 0], ["Hg", "2d", 0, 0.5, 0.5], ["Cl", "4i", 0.2663, 0, 0.3483], ["Cl", "8j", 0.044, 0.2331, 0.8309]], "relaxed_in": "r²SCAN+rVV10", "starting_structure": "a calculated one from the Alexandria database"}, "ground_state": {"method": "r²SCAN+rVV10", "program": "dft", "energy_above_hull_meV_per_atom": 14, "band_gap_eV": 1.02, "band_gap_with_spin_orbit_eV": 1.01, "magnetic_order": "antiferromagnetic"}, "notes_on_the_results": {"notes": ["Spin–orbit coupling doesn't change the gap in r²SCAN+rVV10 on this structure, and so is taken not to change HSE06's."]}, "run_times": {"this_property": ["HSE06 single point with band energies (20 atoms, 15 k-points, bands at 9 k-points, spin-polarised): 81 s on 16 vCPUs (Intel Xeon)."]}}